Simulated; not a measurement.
{"formula": "RbAlSiO4", "space_group": "Pna2_1", "property": "surface energy and band edges", "of": {"face": "(1 1 0)", "termination": "half a plane of O, with Rb2O2 at 1.28 Å beneath it as cut"}, "method": {"name": "r²SCAN on a slab", "program": "dft"}, "notes": ["The cut leaves half of one plane on each side, and a face that ends in a whole plane can have very different values.", "The cut breaks 14.8 Rb–O (2.90 to 3.41 Å) and 3.0 Al–O (1.74 Å) bonds per nm², for the two new faces together.", "The slab is bare and stoichiometric. A learned potential (PET-OMat) chose its cut and starting positions, from which r²SCAN relaxed it, with its middle held.", "The remaining notes are on the crystal's structure and ground state.", "The gap in r²SCAN is typically 20 to 30% too narrow, by our tests."], "caution": "Some of these results are doubtful; see the notes after them.", "structure": {"cell": {"a": 8.756, "b": 9.209, "c": 5.324}, "sites": [["Rb", "4a", 0.0011, 0.2065, 0], ["Al", "4a", 0.1875, 0.5832, 0.0196], ["Si", "4a", 0.1934, 0.416, 0.52], ["O", "4a", 0.0097, 0.415, 0.5184], ["O", "4a", 0.2423, 0.9595, 0.743], ["O", "4a", 0.2429, 0.0337, 0.2237], ["O", "4a", 0.2476, 0.7564, 0.1024]], "relaxed_in": "r²SCAN", "starting_structure": "a calculated one from the Materials Project", "slab": {"atoms": 84, "thickness_A": 19.0, "surface_cell": {"a": 5.32, "b": 12.71, "gamma": 90.0}}}, "values": {"surface_energy_J_per_m2": null, "ionisation_energy_eV": null, "electron_affinity_eV": null}, "ground_state": {"method": "r²SCAN", "program": "dft", "energy_above_hull_meV_per_atom": 0, "magnetic_order": "none"}, "notes_on_the_results": {"notes": ["More than 3.5 Å below the face, neighbouring atoms move 0.9 Å against each other as the slab relaxes, so it may no longer be a piece of this crystal. So its figures are unreliable, and none is given as a value."], "on_the_method": {"known_error": "None applies, since it gives no value."}}, "run_times": {"this_property": ["The learned potential PET-OMat, first guess at the structure, which DFT may not use (28 atoms): 11 s on 4 vCPUs (AMD EPYC).", "The learned potential PET-OMat, screening and relaxations of candidate slabs, 3 runs (at most 128 atoms): from 3.7 min (1 face) to 13 min (13 faces) on 16 vCPUs, summing to 21 min.", "r²SCAN relaxation in a fixed cell, 6 runs (8 k-points, cell with vacuum): from 39 s (56 atoms, 6 steps) to 99 s (84 atoms, 7 steps) on 16 vCPUs, summing to 6.1 min.", "r²SCAN single point, 6 runs (cell with vacuum): from 20 s (56 atoms, 8 k-points) to 50 s (84 atoms, 12 k-points) on 16 vCPUs, summing to 3.0 min.", "r²SCAN single point, 3 runs (28 atoms): from 17 s to 20 s (both of those: 36 k-points) on 4 vCPUs (AMD EPYC), summing to 55 s.", "r²SCAN single point with band energies, 3 runs (84 atoms, cell with vacuum): from 70 s (12 k-points, bands at 18 k-points) to 1.7 min (12 k-points, bands at 29 k-points) on 16 vCPUs (AMD EPYC), summing to 4.4 min.", "r²SCAN single point with band energies, 2 runs (28 atoms, bands at 1 k-point): 13 s (16 k-points) and 15 s (18 k-points) on 4 vCPUs (AMD EPYC).", "HSE06 single point with band energies (28 atoms, 18 k-points, bands at 1 k-point): 22 s on 16 vCPUs (AMD EPYC).", "Together these used 9.5 vCPU-hours.", "These runs were for 3 cuts of its faces together."]}}